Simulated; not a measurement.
{"formula": "BaIn2Se4", "space_group": "Fddd", "property": "surface energy and band edges", "of": {"face": "(0 1 1)", "terminations": ["Se, with 3 Se at 0.13 Å beneath it as cut", "4 Se, with In at 0.54 Å beneath it as cut"]}, "method": {"name": "r²SCAN+rVV10 on a slab, with HSE06 for the band edges that are marked so", "program": "dft", "known_error": "In our tests on ten faces, ionisation energies were on average 0.4 eV off in HSE06 and 0.8 in r²SCAN, and up to 1.1 and 1.7 too low (MgO), and seven faces' affinities 0.3 and 0.4 eV off on average, and up to 0.9 and 1.2; the surface energy is untested."}, "notes": ["The band edges are the crystal's own, and leave out the face's states in the gap, which either side may hold.", "The cut breaks 7.3 Ba–Se (3.34 to 3.42 Å) and 1.8 In–Se (2.63 Å) bonds per nm², for the two new faces together.", "The slab's two sides differ, so its energy and stress are their means, and any pair of numbers is in the order of the terminations.", "The slab is bare and stoichiometric. A learned potential (PET-OMat) chose its cut and starting positions, from which r²SCAN+rVV10 relaxed it, with its middle held. A reconstruction may have been missed.", "The remaining notes are on the crystal's structure and ground state.", "The gap in r²SCAN+rVV10 is typically 20 to 30% too narrow, by our tests."], "caution": "Some of these results are doubtful; see the notes after them.", "structure": {"origin_choice": 2, "cell": {"a": 13.639, "b": 22.529, "c": 22.768}, "sites": [["Ba", "8a", 0.125, 0.125, 0.125], ["Ba", "8b", 0.125, 0.125, 0.625], ["Ba", "16g", 0.125, 0.125, 0.3726], ["In", "32h", 0.0868, 0.3043, 0.2498], ["In", "32h", 0.1245, 0.2613, 0.7507], ["Se", "32h", 0.001, 0.25, 0.3372], ["Se", "32h", 0.0014, 0.2504, 0.6633], ["Se", "32h", 0.0043, 0.0927, 0.2488], ["Se", "32h", 0.0166, 0.0853, 0.7512]], "relaxed_in": "r²SCAN+rVV10", "starting_structure": "a calculated one from the Materials Project", "slab": {"atoms": 168, "thickness_A": 24.0, "surface_cell": {"a": 13.64, "b": 16.02, "gamma": 90.0}}}, "values": {"mean_surface_energy_J_per_m2": 0.45, "ionisation_energy_eV": [6.15, 6.15], "electron_affinity_eV": [3.92, 3.93], "ionisation_energy_hse06_eV": [6.41, 6.42], "electron_affinity_hse06_eV": [3.74, 3.75], "filled_surface_states_above_valence_top_eV": 0.25, "mean_tensile_surface_stress_averaged_over_directions_N_per_m": 0.4, "outer_atoms_move_out_from_slab_middle_A": [{"Se": -0.07}, {"Se": {"least": -0.11, "greatest": 0.09}}]}, "ground_state": {"method": "r²SCAN+rVV10", "program": "dft", "energy_above_hull_meV_per_atom": 0, "magnetic_order": "none"}, "notes_on_the_results": {"notes": ["Relaxing forms new In–Se bonds of 2.67 Å in place of severed ones.", "It moves In atoms by up to 1.2 Å, so the values are of a face that has rearranged, and may no longer end as it was cut."]}, "run_times": {"this_property": ["The learned potential PET-OMat, first guess at the structure, which DFT may not use (56 atoms): 7 s on 4 vCPUs (AMD EPYC).", "The learned potential PET-OMat, screening and relaxations of candidate slabs, 4 runs: from 96 s (at most 128 atoms, 1 face) to 7.9 min (at most 128 atoms, 9 faces) on 16 vCPUs, summing to 19 min.", "r²SCAN+rVV10 single point, 22 runs: from 8 s (56 atoms, 1 k-point, cell with vacuum) to 21 min (112 atoms, 25 k-points, cell with vacuum) on 16 vCPUs, summing to 77 min.", "r²SCAN+rVV10 single point (168 atoms, 16 k-points, cell with vacuum): 18 min on 32 vCPUs (Intel Xeon).", "r²SCAN+rVV10 single point (56 atoms, 12 k-points): 76 s on 4 vCPUs (Intel Xeon 6975P-C).", "r²SCAN+rVV10 single point (56 atoms, 4 k-points, cell with vacuum): 4 s on one H100 GPU.", "r²SCAN+rVV10 relaxation in a fixed cell, 7 runs (cell with vacuum): from 60 s (112 atoms, 4 k-points, 2 steps) to 10 min (112 atoms, 4 k-points, 7 steps) on 16 vCPUs, summing to 22 min.", "r²SCAN+rVV10 relaxation in a fixed cell (56 atoms, 4 k-points, cell with vacuum, 5 steps): 5 s on one H100 GPU.", "r²SCAN+rVV10 single point with band energies, 6 runs: from 14 s (56 atoms, 4 k-points, bands at 1 k-point) to 21 min (168 atoms, 4 k-points, bands at 12 k-points, cell with vacuum) on 16 vCPUs, summing to 63 min.", "HSE06 single point (56 atoms, 3 k-points): 23 s on 32 vCPUs (AMD EPYC).", "HSE06 single point, 4 runs (1 k-point, cell with vacuum): from 35 s (56 atoms) to 2.1 min (112 atoms) on 16 vCPUs (AMD EPYC), summing to 3.9 min.", "Together these used 59 vCPU-hours and 9 s of an H100.", "These runs were for 6 cuts of its faces together."]}}